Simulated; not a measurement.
{"formula": "BaScCr2O8", "space_group": "P-3m1", "property": "plasma frequency and Fermi velocity", "method": {"name": "r²SCAN+U (U = 1 eV on Cr)", "program": "The DFT code and BoltzTraP2 26.3.1", "known_error": "In our tests on 28 metals, its plasma frequencies missed the measured ones by 13% in the median and were mostly too high, most of all in the magnets Fe and FeSn, at 1.7 and 2.6 times the measured."}, "notes": ["BoltzTraP2 interpolated the bands from 808 irreducible k-points. The sums over the Fermi surface are at 300 K, without spin–orbit coupling, averaged over magnetic domains. The plasma frequency is Drude's, unscreened. All electrons are taken to have one mean free path λ, which isn't calculated. Correlations that make electrons heavier are left out.", "These figures depend on the U, and this method can leave a real Mott insulator metallic.", "These are the figures of the magnetic order that is given, and can change much with that order.", "The remaining notes are on the crystal's structure and ground state.", "r²SCAN+U can choose the wrong magnetic order, or give one to a crystal that really has none."], "caution": "The crystal's structure or ground state is in some doubt; see the notes after the results.", "values": {"plasma_frequency_eV": 0.81, "rms_fermi_velocity_1e5_m_per_s": 0.96, "resistivity_times_mean_free_path_1e-16_ohm_m2": 80.4, "lowest_plasma_frequency_eV": 0.33, "highest_plasma_frequency_eV": 0.97, "resistivity_times_mean_free_path_along_best_axis_1e-16_ohm_m2": 58.3, "resistivity_times_mean_free_path_along_worst_axis_1e-16_ohm_m2": 330, "spin_polarisation_of_current_percent": 100}, "structure": {"cell": {"a": 5.515, "c": 7.306}, "sites": [["Ba", "1a", 0, 0, 0], ["Sc", "1b", 0, 0, 0.5], ["Cr", "2d", "1/3", "2/3", 0.2452], ["O", "2d", "1/3", "2/3", 0.0222], ["O", "6i", 0.1674, 0.8326, 0.3179]], "relaxed_in": "r²SCAN+U (U = 1 eV on Cr)", "starting_structure": "a calculated one from the Alexandria database"}, "ground_state": {"method": "r²SCAN+U", "program": "dft", "energy_above_hull_meV_per_atom": 70, "magnetic_order": "ferromagnetic", "kind_of_order_is_decided_in_this_method": false}, "notes_on_the_results": {"notes": ["The plasma frequency is 0.97 eV in the ab plane and 0.33 along c, with a root mean square of 0.81.", "The resistivity times λ is 58.3 × 10⁻¹⁶ Ω m² in the ab plane and 330 along c, with a harmonic mean of 80.4.", "The mean plasma frequency is 0.81 eV for the majority spin and 0.00 eV for the minority spin, which add in squares. In these sums the two spins have 0.44 and 0.00 states per eV and atom. With one relaxation time, the current's spin polarisation is 100%, in favour of the majority spin.", "The remaining notes are on the crystal's structure and ground state.", "The magnetic order is undecided, since the lowest states are too close to rank with confidence.", "In its magnetic order, a distortion shifts atoms by up to 0.04 Å, which is averaged out in the structure that is given.", "The ground state's Fermi level lies about 0.3 eV above a gap of about 2.1 eV, with 1 electron between them for every 12 atoms.", "The crystal comes out as a metal with its U, which suits insulators: a U favours moments, and an order of charges or orbitals that would open a gap can be missed."]}, "run_times": {"this_property": ["r²SCAN+U single point with band energies, 5 runs (12 atoms, 486 k-points, spin-polarised): from 47 s (bands at 320 k-points) to 92 s (bands at 808 k-points) on 16 vCPUs (AMD EPYC), summing to 5.2 min.", "BoltzTraP2, band interpolation and Boltzmann transport, 3 runs (12 atoms, 4 bands): from 4 s (320 irreducible k-points) to 7 s (808 irreducible k-points) on 4 vCPUs (AMD EPYC), summing to 16 s.", "Together these used 85 vCPU-minutes."]}}